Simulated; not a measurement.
{"formula": "K2LiGaF6", "space_group": "Fm-3m", "property": "point defect", "of": {"defect": "Ba on K's site"}, "method": {"name": "r²SCAN supercell at one k-point, searched from several starting structures in PBEsol, relaxed in VASP, given its energies by single points in our DFT code, corrected for its size, and set against HSE06's band edges", "program": "VASP 6.6.1 for the supercells' structures, with our DFT code for their energies, our DFT code for the band edges and the permittivity, and pydefect 0.10.1 for the correction", "known_error": "Twenty donors' levels were 0.15 eV from measured ones on average, but the seven deeper than 0.1 eV were 0.4 off and the worst 1.4; formation energies were 0.5 eV off for Schottky and Frenkel pairs, nearly all in halides, and a like calculation of neutral oxygen vacancies was 0.8 eV off. All those tests but the oxygen vacancies' had VASP's energies for the supercells, and not our DFT code's. The cells weren't relaxed again in our DFT code, which would usually change the energies only slightly."}, "notes": ["Charges from +1 to −1 were calculated, in a supercell of 60 atoms whose images lie 9.7 Å apart. There, at one mean-value k-point, away from Γ, VASP relaxed eleven defect structures with PBEsol, and then, with r²SCAN, the best at each charge that the defect held. A relaxation stops, often at its first step in the second functional, once it is predicted to gain under 4 meV more in the first or 8 meV in the second, and that gain is counted. One that runs out of steps may have up to 50 meV left. The size correction (after Kumagai and Oba) uses a static permittivity of 7.3.", "The remaining notes are on the crystal's structure and ground state.", "The gap of a halide in r²SCAN is typically 25 to 35% too narrow, by our tests."], "caution": "Some of these results are doubtful; see the notes after them.", "values": {"host_band_gap_eV": 9.03, "stable_charges": null, "transition_levels": [{"charges": "+1/0", "above_valence_band_eV": null, "below_conduction_band_eV": null}, {"charges": "0/-1", "above_valence_band_eV": null, "below_conduction_band_eV": null}], "formation_energy_with_fermi_level_at_valence_band_top_eV": {"+1": -5.57, "0": null, "-1": 9.7}, "formation_energy_with_fermi_level_in_mid_gap_eV": -1.05, "growth_for_these_energies": {"favours_the_defect": "most", "chemical_potentials_from_elements_at_0_K_eV": {"Ba": -4.45, "K": -2.26}, "in_equilibrium_with": ["elemental Ga", "solid BaF₂ from the Materials Project", "solid BaGaF₅ from the Materials Project", "solid LiBaF₃ from the Materials Project"]}, "unpaired_electrons": {"+1": 0, "0": 1, "-1": 0}}, "structure": {"cell": {"a": 7.926}, "sites": [["K", "8c", 0.25, 0.25, 0.25], ["Li", "4a", 0, 0, 0], ["Ga", "4b", 0.5, 0.5, 0.5], ["F", "24e", 0.2604, 0, 0]], "relaxed_in": "r²SCAN", "starting_structure": "a calculated one from the Materials Project"}, "ground_state": {"method": "r²SCAN", "program": "our DFT code", "energy_above_hull_meV_per_atom": 0, "magnetic_order": "none"}, "notes_on_the_results": {"notes": ["Aligned by the mean electrostatic potential, HSE06's valence-band top lies 1.11 eV below r²SCAN's, and its conduction-band bottom 0.34 eV above r²SCAN's, whose gap is 7.58 eV with the supercell's settings. Unless it is said below, a deep level stays put while those edges move, so its depth changes by that edge's shift.", "The formation energies and levels are from single points in our DFT code with r²SCAN, at the same k-point, on the structures that VASP relaxed: the perfect cell's and the defect's at charges of +1, 0 and −1, and also as the trapped electron distorts it. The elements' energies are our DFT code's too, as the chemical potentials are. The structures, the spins, the orbitals that decide which states count and the relaxation that follows a capture are VASP's. So are r²SCAN's own gap and band edges above.", "The charges' crossing (+1/−1) lies 7.64 eV above the valence-band top.", "At a charge of +1, it has 12 F at 2.78 Å, where K had 12 F at 2.80 Å. At a charge of −1, it has 12 F at 2.61 to 2.96 Å, where K had 12 F at 2.80 Å. At a charge of 0 the defect has the localised electron. 52% of its orbital is on one Ga, with 43% in all on six F nearby. The Ga's 6 bonds to F, of 1.89 to 1.93 Å, lengthen by between 0.13 and 0.26 Å.", "The following capture's numbers are only for information, and aren't settled, since the energy of one of its two charges isn't. At a charge of 0 the defect can capture a hole from the valence-band top, which frees 6.80 eV. The atoms then move, by 2.7 amu^½ Å in mass-weighted distance, and give 2.63 eV to phonons, so the emission peaks at 4.16 eV. Of that relaxation, 0.66 eV is the correction for the cell's size, mostly for the ions' polarisation beyond it. The motion and its forces are only those within the cell. By the forces that set off that motion, the phonons' mean energy is 52 meV, and so the Huang–Rhys factor is 51. That makes the band 0.87 eV wide at half its height in the cold, and 1.00 eV at 300 K. The two states' parabolas cross 1.6 eV up, which is the classical barrier to capture without light. Any error in HSE06's gap passes into these energies.", "At a charge of 0 the electron is loosely trapped. In our tests such ones came out up to 1.1 eV deeper than in HSE06, so that charge's energy and levels aren't settled.", "These numbers aren't settled, and are only for information. The charges that came out stable are +1, 0 and −1. With the Fermi level at the valence-band top, the formation energy came out at 1.23 eV at a charge of 0. A localised carrier's energy is from an orbital of the distorted cell without it, and moves with its band edge from r²SCAN to HSE06. Counted from the valence-band top, the runs put the level (+1/0) at 6.80 eV and the level (0/−1) at 8.47 eV.", "F₂ is taken as no richer than at 1000 K and 1 bar, and all else is at 0 K. With the Fermi level less than 5.57 eV above the valence-band top its energy is below zero, so it would form until it had pushed the Fermi level back.", "Only the nearest neighbours are listed, so longer bonds may be left out. HSE06 often makes so wide a gap too narrow, by a few tenths of an eV or, in the widest, by over 2 eV, so levels may lie further from one edge or both than is given, and one just inside the true gap may be missed. The edges' error also passes into the formation energies of charged states, and of those with a shallow or localised carrier."]}, "run_times": {"this_property": ["Our DFT code, r²SCAN single point, 6 runs: from 4 s (10 atoms, 4×4×4 k-mesh) to 59 s (60 atoms, 1 k-point, spin-polarised) on 4 vCPUs (Intel Xeon), summing to 2.8 min.", "Our DFT code, HSE06 single point (10 atoms, 4×4×4 k-mesh): 14 s on 16 vCPUs (Intel Xeon).", "Our DFT code, r²SCAN single point with band energies (10 atoms, 5×5×5 k-mesh, bands at 4 k-points): 8 s on 4 vCPUs (Intel Xeon).", "Our DFT code, r²SCAN DFPT Γ-point phonons, permittivity and Born charges with their ground state (10 atoms, 4×4×4 k-mesh, further k-points of its own for the field's response): 56 s on 4 vCPUs (Intel Xeon).", "pydefect, finite-size charge corrections, 16 runs: 2 to 3 s each on 4 vCPUs, summing to 45 s.", "Our DFT code, r²SCAN single point with band energies (10 atoms, 5×5×5 k-mesh, bands at 16 k-points): 5 s on 4 vCPUs (Intel Xeon).", "Its runs, timed or not, include those on the perfect crystal, and any on an element, but not those behind its hull of competing phases."]}}